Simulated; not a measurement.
{"formula": "Li4CaBi2", "space_group": "R-3m", "property": "spin–orbit splittings at the band edges", "method": {"name": "r²SCAN with spin–orbit coupling", "program": "dft", "known_error": "In our tests on 11 semiconductors with no atom heavier than tellurium, r²SCAN's split-off energies were typically 5% under the measured ones (in Carrier and Wei, arXiv:cond-mat/0403409), while its gaps are usually too narrow, and its spin splittings have had only one test against measurement (Sakano et al., arXiv:1205.3005)."}, "notes": ["The bands, and so the gap, were made self-consistent with spin–orbit coupling, with no atom moved.", "The crystal has an inversion, which with time reversal keeps every level twofold, so no band's spins are split.", "Coordinates of k are in the reciprocal axes of the conventional cell.", "The remaining notes are on the crystal's structure and ground state.", "Without spin–orbit coupling, the gap in r²SCAN of a compound of Pb, Bi or Po can be far wider than the real one, as it is in PbTe and Bi₂Te₃.", "With spin–orbit coupling a gap in r²SCAN is usually too narrow, so it needn't be nearer the real one than the gap without."], "structure": {"cell": {"a": 4.763, "c": 24.786}, "sites": [["Li", "6c", 0, 0, 0.1358], ["Li", "6c", 0, 0, 0.4213], ["Ca", "3a", 0, 0, 0], ["Bi", "6c", 0, 0, 0.2528]], "relaxed_in": "r²SCAN", "starting_structure": "a calculated one from the Alexandria database"}, "values": {"r²SCAN_gap_without_the_coupling_eV": 0.95, "r²SCAN_gap_with_the_coupling_eV": 0.36, "valence_top_at": "Γ", "conduction_bottom_at": "zone-boundary point k = (0, 0.5, 1)", "valence_spin_splitting_meV": 0, "valence_spin_splitting_coefficient_α_eV_Å": 0, "conduction_spin_splitting_meV": 0, "conduction_spin_splitting_coefficient_α_eV_Å": 0}, "ground_state": {"method": "r²SCAN", "program": "dft", "energy_above_hull_meV_per_atom": 9, "magnetic_order": "none"}, "notes_on_the_results": {"notes": ["Without the coupling, the valence edge at Γ has three levels within 132 meV. With it, the second pair of levels there lies 121 meV lower than the first, and the third 925 meV lower. The closest fit to one threefold level has a split-off energy of 858 meV. That doesn't count as a value, since without the coupling another level lies 756 meV lower, and the coupling here may be strong enough to mingle the two.", "Without the coupling, the conduction edge isn't a threefold level that lies clear of the other bands, so it gets no split-off energy."]}, "run_times": {"this_property": ["r²SCAN+SOC single point with band energies (7 atoms, 108 k-points, with a search for the band edges over many further k-points): 6 s on 16 vCPUs (Intel Xeon)."]}}